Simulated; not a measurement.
{"formula": "Y2Rh5Zn5", "space_group": "Pmmm", "property": "electric field gradients and quadrupole couplings", "method": {"name": "r²SCAN", "program": "dft", "known_error": "In our tests on 74 crystals, 83 quadrupole couplings of various elements lay typically 10% from the measured ones, and within 25% four times in five, though small ones can be far off."}, "notes": ["The gradients are for atoms at rest. Vzz is the tensor's principal value of largest size. A coupling is the size of eQVzz/h, for the isotope's tabulated quadrupole moment Q (Stone, IAEA, INDC(NDS)-0833, 2021). A site's number counts its element's sites in the structure's order."], "caution": "Some of these results are doubtful; see the notes after them.", "values": {"sites": {"Y1": {"Vzz_1e21_V_per_m2": -3.31, "asymmetry": 0.26}, "Y2": {"Vzz_1e21_V_per_m2": -2.76, "asymmetry": 0.85}, "Rh1": {"Vzz_1e21_V_per_m2": 5.52, "asymmetry": 0.96}, "Rh2": {"Vzz_1e21_V_per_m2": -9.44, "asymmetry": 0.28}, "Zn1": {"Vzz_1e21_V_per_m2": -7.47, "asymmetry": 0.67, "Vzz_axis": "along c", "isotope": "67Zn", "quadrupole_coupling_size_MHz": 22.0, "highest_NQR_line_MHz": 6.16}, "Zn2": {"Vzz_1e21_V_per_m2": -6.59, "asymmetry": 0.01, "Vzz_axis": "along a", "isotope": "67Zn", "quadrupole_coupling_size_MHz": 19.4, "highest_NQR_line_MHz": 5.83}, "Zn3": {"Vzz_1e21_V_per_m2": -7.45, "asymmetry": 0.99, "isotope": "67Zn", "quadrupole_coupling_size_MHz": 22.0, "highest_NQR_line_MHz": 5.82}}}, "structure": {"cell": {"a": 3.954, "b": 5.537, "c": 9.03}, "sites": [["Y", "1a", 0, 0, 0], ["Y", "1g", 0, 0.5, 0.5], ["Rh", "1d", 0.5, 0, 0.5], ["Rh", "4v", 0.5, 0.2469, 0.2409], ["Zn", "1f", 0.5, 0.5, 0], ["Zn", "2q", 0, 0, 0.331], ["Zn", "2r", 0, 0.5, 0.1716]], "relaxed_in": "r²SCAN", "starting_structure": "a guess, made by putting other elements into a known structure and scaling its cell"}, "ground_state": {"method": "r²SCAN", "program": "dft", "energy_above_hull_meV_per_atom": 38, "magnetic_order": "none"}, "notes_on_the_results": {"notes": ["At Y1, Y2, Rh1 and Rh2, a coarser mesh of k-points may change the gradient by up to a quarter, or by 0.04 × 10²¹ V/m² where it is small.", "Where the asymmetry is near 1, Vzz's sign and axis say little."]}, "run_times": {"this_property": ["r²SCAN single point with electric field gradients (12 atoms, 880 k-points): 36 s on 16 vCPUs (Intel Xeon).", "r²SCAN single point with electric field gradients (12 atoms, 432 k-points): 72 s on 4 vCPUs (Intel Xeon).", "Together these used 14 vCPU-minutes."]}}